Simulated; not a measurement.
{"formula": "MgCdSi2As4", "space_group": "I-4", "property": "point defect", "of": {"defect": "Cd on Mg's site"}, "method": {"name": "DD-RSH-CAM supercell at one k-point, with the atoms held where r²SCAN left them after a search in PBEsol, and corrected for its size", "program": "VASP 6.6.1, with our DFT code for the band gap and the permittivities, and pydefect 0.10.1 for the correction"}, "notes": ["Charges from +2 to −2 were calculated, in a supercell of 48 atoms whose images lie 10.8 Å apart. There, at one mean-value k-point, away from Γ, VASP relaxed 15 defect structures with PBEsol, and then, with r²SCAN, the best at each charge that the defect held. A relaxation stops, often at its first step in the second functional, once it is predicted to gain under 4 meV more in the first or 8 meV in the second, and that gain is counted. One that runs out of steps may have up to 50 meV left. The size correction (after Kumagai and Oba) uses a static permittivity of 12.0 to 12.3 by axis.", "An electron that might trap itself beside it wasn't sought. Only the nearest neighbours are listed, so longer bonds may be left out.", "The remaining notes are on the crystal's structure and ground state.", "The gap in r²SCAN is typically 20 to 30% too narrow, by our tests."], "values": {"host_band_gap_eV": 1.94, "stable_charges": [0], "transition_levels": []}, "structure": {"cell": {"a": 5.913, "c": 10.823}, "sites": [["Mg", "2a", 0, 0, 0], ["Cd", "2c", 0, 0.5, 0.25], ["Si", "2b", 0, 0, 0.5], ["Si", "2d", 0, 0.5, 0.75], ["As", "8g", 0.2114, 0.2535, 0.6229]], "relaxed_in": "r²SCAN", "starting_structure": "a calculated one from the Open Quantum Materials Database"}, "ground_state": {"method": "r²SCAN", "program": "our DFT code", "energy_above_hull_meV_per_atom": 0, "magnetic_order": "none"}, "notes_on_the_results": {"notes": ["VASP then ran DD-RSH-CAM on two of the defect's structures and on the perfect cell, with the atoms held. Those are the states that were stable in r²SCAN or might become so, and the hybrid hasn't tested any other charge. The valence-band top is the perfect cell's highest level, moved by r²SCAN's step from its k-point to the true top, and the gap of 1.9 eV is DD-RSH-CAM's by our DFT code. DD-RSH-CAM's share of exact exchange falls from 100% at short range to 10% at long range, which is the inverse of the crystal's electronic permittivity, and is half way between at 0.4 Å.", "The defect is neutral at every Fermi level, with no level found in the gap. No positive state was found to be stable in the gap (though the crossing (+1/0) lies only 0.12 eV inside the valence band). No negative state was found to be stable in the gap.", "Counting from the valence-band top, the study from r²SCAN's energies, in HSE06's gap of 1.9 eV, has no level in the gap.", "At a charge of 0, it has 4 As at 2.65 Å, where Mg had 4 As at 2.61 Å."], "on_the_method": {"known_error": "This sort of defect wasn't checked systematically, but donors' levels deeper than 0.1 eV were 0.4 eV from measured ones on average, and anion vacancies' 0.2 eV."}}, "run_times": {"this_property": ["Our DFT code, r²SCAN DFPT permittivity and Born charges with their ground state (8 atoms, 75 k-points, 7×7×7 k-mesh for the density and further k-points of its own for the field's response): 52 s on 16 vCPUs (AMD EPYC).", "Our DFT code, RPA@r²SCAN dielectric matrix at one q-point with its ground state (8 atoms, 4 k-points, 789 empty bands, 150 eV screening cutoff): 9 s on 16 vCPUs (AMD EPYC).", "Our DFT code, DD-RSH-CAM single point (8 atoms, 4×4×4 k-mesh): 43 s on 16 vCPUs (AMD EPYC).", "Our DFT code, DD-RSH-CAM's screened stand-in single point with band energies (8 atoms, 4×4×4 k-mesh, bands at 4 k-points): 39 s on 16 vCPUs (AMD EPYC).", "Our DFT code, r²SCAN single point (8 atoms, 4×4×4 k-mesh): 8 s on 4 vCPUs (Intel Xeon 6975P-C).", "Our DFT code, HSE06 single point with band energies (8 atoms, 4×4×4 k-mesh, bands at 4 k-points): 51 s on 16 vCPUs (Intel Xeon).", "Our DFT code, r²SCAN single point with band energies (8 atoms, 5×5×5 k-mesh, bands at 4 k-points): 10 s on 4 vCPUs (Intel Xeon Platinum 8259CL).", "Our DFT code, r²SCAN DFPT Γ-point phonons, permittivity and Born charges with their ground state (8 atoms, 75 k-points, 7×7×7 k-mesh for the density and further k-points of its own for the field's response): 2.8 min on 4 vCPUs (Intel Xeon 6975P-C).", "pydefect, finite-size charge corrections, 16 runs: 2 to 3 s each on 4 vCPUs, summing to 37 s.", "Its runs, timed or not, include those on the perfect crystal, and the semilocal search for the defect's structures."]}}